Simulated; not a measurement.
{"formula": "Na5NiO2S", "space_group": "P4/mmm", "property": "lattice thermal conductivity", "of": {"temperature_K": 300}, "method": {"name": "harmonic phonons by finite displacements in r²SCAN", "program": "The DFT code for the forces and phonopy 4.13 for the interpolation, with our own scripts for the force constants and sums"}, "notes": ["Its magnetic state has less symmetry than its space group, as has any distortion that comes with it, which can split modes, and where it makes two kinds of one named point, the softer is listed.", "The remaining notes are on the crystal's structure and ground state.", "r²SCAN can choose the wrong magnetic order, or give one to a crystal that really has none."], "caution": "Some of these results are doubtful; see the notes after them.", "values": {"conductivity_W_per_m_K": null}, "structure": {"cell": {"a": 4.539, "c": 8.017}, "sites": [["Na", "1a", 0, 0, 0], ["Na", "4i", 0, 0.5, 0.2447], ["Ni", "1b", 0, 0, 0.5], ["O", "2g", 0, 0, 0.2808], ["S", "1c", 0.5, 0.5, 0]], "relaxed_in": "r²SCAN", "starting_structure": "a measured one from the Crystallography Open Database"}, "ground_state": {"method": "r²SCAN", "program": "dft", "energy_above_hull_meV_per_atom": 19, "magnetic_order": "antiferromagnetic"}, "notes_on_the_results": {"notes": ["No conductivity was calculated, since the Boltzmann equation needs every phonon to be real.", "Harmonic force constants are symmetric, but those from this crystal's frozen waves depart from that by up to 2 eV/Å², where under 0.01 is usual. So the waves' forces are unsound, perhaps because the electrons didn't keep one state as the atoms moved, and they don't show whether the crystal would distort. None of the spectrum's numbers counts as a value.", "There are imaginary modes at 5 of the 8 wavevectors that were calculated. The lowest calculated mode is 412i cm⁻¹ at X. It has 85% of its kinetic energy on Na and 15% on S, and moves the atoms mostly perpendicular to c. Na moves furthest.", "In a magnet with a gap, an imaginary mode of over half the spectrum's highest frequency may mean that the electrons' calculated state is itself unstable, or nearly so, to another order of charges or orbitals. Its size may then be far off, and it needn't show that the real crystal distorts.", "The remaining notes are on the crystal's structure and ground state.", "In its magnetic order, a distortion shifts atoms by up to 0.03 Å, which is averaged out in the structure that is given.", "Without a U, the gap in r²SCAN of a compound with moments on an open d shell can be several times too narrow."], "on_the_method": {"known_error": "This calculation's forces are unsound, so the errors that the method had in our tests don't apply to it."}}, "run_times": {"this_property": ["r²SCAN single point, 47 runs (spin-polarised): from 22 s (18 atoms, 192 k-points) to 32 min (36 atoms, 96 k-points) on 16 vCPUs, summing to 6.9 h.", "PBEsol+U single point, 2 runs (18 atoms, spin-polarised): 11 s (32 k-points) and 26 s (112 k-points) on 4 vCPUs (AMD EPYC).", "PBEsol+U relaxation (18 atoms, 32 k-points, spin-polarised, 6 steps): 10 s on 16 vCPUs (AMD EPYC).", "PBEsol+U single point with band energies, 2 runs (18 atoms, 112 k-points, spin-polarised): 11 s (bands at 8 k-points) and 14 s (bands at 57 k-points) on 16 vCPUs (AMD EPYC).", "PBEsol+U DFPT permittivity and Born charges with their ground state (18 atoms, 54 k-points, further k-points of its own for the field's response, spin-polarised): 1.7 min on 16 vCPUs (AMD EPYC).", "phonopy, phonon spectrum and thermal properties from given force constants (9 atoms): 3 s on 4 vCPUs (AMD EPYC).", "phonopy, phonon density of states from given force constants (9 atoms): 2 s on 4 vCPUs (AMD EPYC).", "Together these used 111 vCPU-hours."]}}